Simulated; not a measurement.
{"formula": "SnNb(PO4)3", "space_group": "R3c", "property": "surface energy and band edges", "of": {"face": "(1 0 -1 1)", "terminations": ["SnO, with 2 O at 0.50 Å beneath it as cut", "O, with O at 0.21 Å, P at 0.34 Å, O at 0.49 Å, O at 0.58 Å and NbO at 1.11 Å beneath it as cut"]}, "method": {"name": "r²SCAN on a slab, with HSE06 for the band edges that are marked so", "program": "dft", "known_error": "We haven't tested such a face's values against measurement."}, "notes": ["The surface stress is rough: in our test on one face of a metal, it went from 0.8 to 1.9 N/m with the mesh and the thickness.", "The cut breaks 4.4 Sn–O (2.01 Å), 2.9 P–O (1.55 Å) and 1.5 Nb–O (2.00 Å) bonds per nm², for the two new faces together.", "The slab's two sides differ, so its energy and stress are their means, and any pair of numbers is in the order of the terminations.", "The slab is bare and stoichiometric. A learned potential (PET-OMat) chose its cut and starting positions, from which r²SCAN relaxed it, with its middle held. A reconstruction may have been missed.", "The values leave out spin–orbit coupling.", "The remaining notes are on the crystal's structure and ground state.", "In a wide-gap oxide of Ti, V, Nb, Ta, Mo or W, the gap in r²SCAN is typically 0 to 15% below the measured edge of absorption, by our tests."], "caution": "Some of these results are doubtful; see the notes after them.", "values": {"mean_surface_energy_J_per_m2": 1.54, "ionisation_energy_eV": null, "electron_affinity_eV": null, "mean_tensile_surface_stress_averaged_over_directions_N_per_m": 0.1, "outer_atoms_move_out_from_slab_middle_A": [{"Sn": -0.41, "O": -0.21}, {"O": 0.18}]}, "structure": {"cell": {"a": 8.679, "c": 22.461}, "sites": [["Sn", "6a", 0, 0, -0.0006], ["Nb", "6a", 0, 0, 0.2125], ["P", "18b", 0.0028, 0.2862, 0.1044], ["O", "18b", 0.0368, 0.2013, 0.7609], ["O", "18b", 0.0392, 0.209, 0.0493], ["O", "18b", 0.1575, 0.4716, 0.1132], ["O", "18b", 0.1666, 0.4689, 0.8259]], "relaxed_in": "r²SCAN", "starting_structure": "a calculated one from the Materials Project", "slab": {"atoms": 102, "thickness_A": 21.4, "surface_cell": {"a": 8.68, "b": 9.01, "gamma": 118.8}}}, "ground_state": {"method": "r²SCAN", "program": "dft", "energy_above_hull_meV_per_atom": 0, "magnetic_order": "none"}, "notes_on_the_results": {"notes": ["Once relaxed, the slab seems to have an electric field inside, which tilts its levels from one face to the other. So its levels are unreliable, and aren't given as values.", "Relaxing moves O atoms by up to 1.7 Å, so the values are of a face that has rearranged, and may no longer end as it was cut.", "The slab has no gap, because its faces have states of their own or charge passes between them. Moments or a larger reconstruction could open a gap and lower the energy."]}, "run_times": {"this_property": ["The learned potential PET-OMat, first guess at the structure, which DFT may not use (34 atoms): 11 s on 4 vCPUs (AMD EPYC).", "The learned potential PET-OMat, screening and relaxations of candidate slabs, 6 runs: from 3.8 min (at most 128 atoms, 1 face) to 17 min (at most 200 atoms, 5 faces) on 16 vCPUs (AMD EPYC), summing to 61 min.", "r²SCAN single point, 22 runs: from 14 s (34 atoms, 42 k-points) to 10 min (170 atoms, 24 k-points, cell with vacuum) on 16 vCPUs, summing to 64 min.", "r²SCAN single point, 3 runs (34 atoms, 36 k-points): 45 s to 1.7 min each on 4 vCPUs (Intel Xeon), summing to 3.8 min.", "r²SCAN relaxation in a fixed cell, 5 runs (cell with vacuum): from 44 s (68 atoms, 4 k-points, 10 steps) to 5.7 min (102 atoms, 20 k-points, 12 steps) on 16 vCPUs (AMD EPYC), summing to 13 min.", "HSE06 single point, 3 runs: from 23 s (34 atoms, 16 k-points) to 3.7 min (68 atoms, 9 k-points, cell with vacuum) on 16 vCPUs (AMD EPYC), summing to 7.7 min.", "r²SCAN single point with band energies (34 atoms, 16 k-points, bands at 1 k-point): 12 s on 4 vCPUs (Intel Xeon).", "r²SCAN single point with band energies (170 atoms, 12 k-points, bands at 14 k-points, cell with vacuum): 6.2 min on 16 vCPUs (AMD EPYC).", "Together these used 41 vCPU-hours.", "These runs were for 6 cuts of its faces together."]}}